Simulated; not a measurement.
{"formula": "LiGdSe2", "space_group": "R-3m", "property": "magnetocrystalline anisotropy and orbital moments", "method": {"name": "r²SCAN with spin–orbit coupling, in the projected form, by second variation, and then self-consistently", "program": "dft", "known_error": "On insulators of Gd and Eu in our tests, the results that passed our checks missed the measured anisotropy by up to 0.4 meV for each such atom. r²SCAN has no unique form for spins that can tilt. On 60 random magnets with small cells, in the DFT code but with older PAW data and coarser k-meshes, the spin–orbit part in its multicollinear form, which we trust less, differed from the projected form's by a median of 21%, and had the other sign for 6."}, "notes": ["These values belong to the calculated collinear order, which may well not be the real one, and another order would have others.", "A half-filled f shell has next to no orbital moment, so its own anisotropy is small. In our tests on gadolinium and on compounds of it and of europium, the results that passed our checks missed the measured anisotropy by up to 0.4 meV for each such atom in insulators, in r²SCAN, and by up to 1.8 in metals, in PBEsol.", "The anisotropy is for 0 K, and includes the dipolar energy. We haven't tested the orbital moments against measurements.", "The remaining notes are on the crystal's structure and ground state.", "The gap in r²SCAN is typically 20 to 30% too narrow, by our tests.", "r²SCAN can choose the wrong magnetic order, or give one to a crystal that really has none."], "caution": "The crystal's structure or ground state is in some doubt; see the notes after the results.", "values": {"anisotropy_constant_MJ_per_m3": 0.14, "anisotropy_energy_meV_per_magnetic_atom": 0.085, "easy_axis": "[1 2 −3]", "hard_axis": "a", "direction_is_clear_of_the_known_error": false, "orbital_moments_μB": {"spins along [1 2 −3]": {"Gd": 0.019}, "spins along [0.50 1 0.02]": {"Gd": 0.019}}}, "structure": {"cell": {"a": 4.107, "c": 19.494}, "sites": [["Li", "3a", 0, 0, 0], ["Gd", "3b", 0, 0, 0.5], ["Se", "6c", 0, 0, 0.2511]], "relaxed_in": "r²SCAN", "starting_structure": "a calculated one from the Materials Project"}, "ground_state": {"method": "r²SCAN", "program": "dft", "energy_above_hull_meV_per_atom": 0, "magnetic_order": "antiferromagnetic"}, "notes_on_the_results": {"notes": ["In the calculated order, spins are opposed in 2/3 of the Gd–Gd pairs at 4.11 Å. The real crystal's pattern can be another.", "Spin–orbit coupling is added to the collinear state by second variation, and then self-consistently. In r²SCAN the spin moments within atomic spheres are Gd ±6.98 μB. Without spin–orbit coupling, and on a rough k-mesh, the gap is about 2.0 eV. With the coupling, the narrowest in the self-consistent runs is 1.90 eV.", "The easiest direction comes out as [1 2 −3]. Spins along [0.50 1 0.02] cost 0.085 meV per magnetic atom more, and along a, the hardest, 0.209. The barrier between the first two is K = 0.144 MJ/m³. K is less than semilocal functionals can miss by for half-filled f shells, so which direction is easier isn't settled. The order has less symmetry than the crystal, and this is for the domain whose spins are reversed by the shortest step along [241] and kept by that along [2 −2 1].", "In meV per magnetic atom, the energy along [0.50 1 0.02] less that along [1 2 −3] is made of +0.099 from spin–orbit coupling in second variation, −0.004 from making it self-consistent and −0.010 from the dipolar fields between the atoms (without a sample's shape). Half the change in each element's spin–orbit energy is Li +0.000, Gd +0.073, Se +0.025. That splits what two elements cause together equally between them, and would add up to the first part if second order were exact.", "Orbital moments are means over a site's atoms, projected on orthogonalised (Löwdin) atomic orbitals, in second variation, and positive where parallel to the atom's spin.", "The dipolar part is summed over the spin density of the run without spin–orbit coupling. It leaves out each atom's field on itself, taking an atom to be all the points that lie nearest to it.", "In its projected form, r²SCAN sees the spin density only along the direction that is being tested, so a tilt of the spins away from that direction has no exchange field.", "The finest k-mesh has 240 points, with a smearing of 0.05 eV. The directions are compared by their free energies at that smearing. The PAW data and the cutoff, of 495 eV, are the defaults of the DFT code.", "The remaining notes are on the crystal's structure and ground state.", "Learned potentials relaxed some other structures of this formula and put them higher, and DFT didn't calculate them, so one may still be lower."]}, "run_times": {"this_property": ["r²SCAN single point (16 atoms, 30 k-points, spin-polarised): 6 s on 16 vCPUs (Intel Xeon).", "NumPy and SciPy, dipolar sum over the spin density: 3 s on 16 vCPUs (Intel Xeon).", "r²SCAN single point with force-theorem magnetic anisotropy, continued from the converged state, 2 runs (16 atoms, 30 k-points, spin-polarised): 24 s and 66 s (240-point k-mesh for the non-self-consistent bands) on 16 vCPUs (Intel Xeon).", "r²SCAN+SOC single point, 4 runs (16 atoms, 240 k-points, non-collinear): 1.9 to 2.6 min each on 16 vCPUs (Intel Xeon), summing to 9.5 min.", "Together these used 3.0 vCPU-hours."]}}